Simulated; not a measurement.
{"formula": "NaZnHP2O7", "space_group": "P-1", "property": "electric field gradients and quadrupole couplings", "method": {"name": "r²SCAN", "program": "dft", "known_error": "In our tests on 74 crystals, 83 quadrupole couplings of various elements lay typically 10% from the measured ones, and within 25% four times in five, though small ones can be far off."}, "notes": ["The gradients are for atoms at rest. Vzz is the tensor's principal value of largest size. A coupling is the size of eQVzz/h, for the isotope's tabulated quadrupole moment Q (Stone, IAEA, INDC(NDS)-0833, 2021). A site's number counts its element's sites in the structure's order.", "Our tests had no ²H. Where water or a CH₃, NH₃ or NH₄ group turns, a measured coupling is an average, and can be far smaller.", "The remaining notes are on the crystal's structure and ground state.", "The gap in r²SCAN is typically 20 to 30% too narrow, by our tests."], "caution": "Some of these results are doubtful; see the notes after them.", "structure": {"cell": {"a": 6.483, "b": 6.523, "c": 6.687, "alpha": 66.48, "beta": 83.99, "gamma": 87.51}, "sites": [["Na", "2i", 0.159, 0.3118, 0.239], ["Zn", "2i", 0.3528, 0.7177, 0.3769], ["H", "2i", 0.2143, 0.5772, 0.7972], ["P", "2i", 0.1412, 0.2615, 0.7196], ["P", "2i", 0.3784, 0.8352, 0.8647], ["O", "2i", 0.0372, 0.7648, 0.3968], ["O", "2i", 0.0903, 0.3829, 0.8708], ["O", "2i", 0.2094, 0.0149, 0.8777], ["O", "2i", 0.2943, 0.7292, 0.7162], ["O", "2i", 0.3303, 0.3648, 0.554], ["O", "2i", 0.3823, 0.6626, 0.0948], ["O", "2i", 0.4207, 0.048, 0.2477]], "relaxed_in": "r²SCAN", "starting_structure": "a measured one from the Crystallography Open Database"}, "values": {"sites": {"Na": {"Vzz_1e21_V_per_m2": 1.01, "asymmetry": 0.53, "Vzz_axis": "at 87° to its shortest bond (to O)", "isotope": "23Na", "quadrupole_coupling_size_MHz": 2.53, "highest_NQR_line_MHz": 1.33}, "Zn": {"Vzz_1e21_V_per_m2": 2.17, "asymmetry": 0.56, "isotope": "67Zn", "quadrupole_coupling_size_MHz": 6.4, "highest_NQR_line_MHz": 1.82}, "H": {"Vzz_1e21_V_per_m2": 1.49, "asymmetry": 0.22, "isotope": "2H", "quadrupole_coupling_size_MHz": 0.103, "highest_NQR_line_MHz": 0.083}, "P1": {"Vzz_1e21_V_per_m2": 5.71, "asymmetry": 0.38}, "P2": {"Vzz_1e21_V_per_m2": -5.19, "asymmetry": 0.95}, "O1": {"Vzz_1e21_V_per_m2": 9.14, "asymmetry": 0.22, "isotope": "17O", "quadrupole_coupling_size_MHz": 5.66, "highest_NQR_line_MHz": 1.68}, "O2": {"Vzz_1e21_V_per_m2": 8.49, "asymmetry": 0.32, "isotope": "17O", "quadrupole_coupling_size_MHz": 5.26, "highest_NQR_line_MHz": 1.55}, "O3": {"Vzz_1e21_V_per_m2": 13.7, "asymmetry": 0.35, "isotope": "17O", "quadrupole_coupling_size_MHz": 8.45, "highest_NQR_line_MHz": 2.48}, "O4": {"Vzz_1e21_V_per_m2": 10.5, "asymmetry": 0.89, "isotope": "17O", "quadrupole_coupling_size_MHz": 6.52, "highest_NQR_line_MHz": 1.76}, "O5": {"Vzz_1e21_V_per_m2": 8.36, "asymmetry": 0.58, "isotope": "17O", "quadrupole_coupling_size_MHz": 5.17, "highest_NQR_line_MHz": 1.47}, "O6": {"Vzz_1e21_V_per_m2": 8.9, "asymmetry": 0.35, "isotope": "17O", "quadrupole_coupling_size_MHz": 5.51, "highest_NQR_line_MHz": 1.62}, "O7": {"Vzz_1e21_V_per_m2": 8.96, "asymmetry": 0.45, "isotope": "17O", "quadrupole_coupling_size_MHz": 5.55, "highest_NQR_line_MHz": 1.61}}}, "ground_state": {"method": "r²SCAN", "program": "dft", "energy_above_hull_meV_per_atom": 0, "magnetic_order": "none"}, "notes_on_the_results": {"notes": ["Where the asymmetry is near 1, Vzz's sign and axis say little."]}, "run_times": {"this_property": ["r²SCAN single point with electric field gradients (24 atoms, 150 k-points): 12 s on 16 vCPUs (AMD EPYC)."]}}